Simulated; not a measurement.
{"formula": "La2Pd3PtAl4", "space_group": "P-4m2", "property": "Bader charges", "method": {"name": "r²SCAN, with Bader's analysis of the density", "program": "our DFT code", "known_error": "In our tests on over 100 crystals, our DFT code's and VASP's mean charges of an element differed by 0.01 e in the median, and by about 0.3 e at most, in perchlorates, where our DFT code's match a calculation with all the electrons."}, "notes": ["Sites are numbered by element in the order of the structure's list, and are given only where an element's atoms differ by 0.05 e or more.", "A Bader charge is not an oxidation state: in a salt it's usually smaller, and in an alloy it also counts how the atoms share the space.", "Our own script averages the atoms' charges, and gives any maximum of the density on a bond between two like atoms of a non-metal or metalloid to those atoms.", "Electrons between the atoms, as in an electride, count as an atom's unless the density has a maximum there.", "The values leave out spin–orbit coupling."], "structure": {"cell": {"a": 4.396, "c": 10.178}, "sites": [["La", "2g", 0, 0.5, 0.2477], ["Pd", "1a", 0, 0, 0], ["Pd", "2g", 0, 0.5, 0.6297], ["Pt", "1b", 0.5, 0.5, 0], ["Al", "1c", 0.5, 0.5, 0.5], ["Al", "1d", 0, 0, 0.5], ["Al", "2g", 0, 0.5, 0.8782]], "relaxed_in": "r²SCAN", "starting_structure": "a calculated one from the Alexandria database"}, "values": {"mean_charges_e": {"La": 1.57, "Pd": -2.23, "Pt": -2.28, "Al": 1.46}, "charges_of_unlike_sites_e": {"Pd1": -1.48, "Pd2": -2.61, "Al1": 1.32, "Al2": 1.32, "Al3": 1.6}, "mean_basin_volumes_Å3": {"La": 21.9, "Pd": 28.6, "Pt": 28.7, "Al": 9.6}}, "ground_state": {"method": "r²SCAN", "program": "our DFT code", "energy_above_hull_meV_per_atom": 25, "magnetic_order": "none"}, "run_times": {"this_property": ["Our DFT code, r²SCAN single point with Bader charges (10 atoms, 432 k-points): 38 s on 4 vCPUs (AMD EPYC)."]}}